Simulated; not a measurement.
{"formula": "CaAg3Au2", "space_group": "C2/m", "property": "electric field gradients and quadrupole couplings", "method": {"name": "r²SCAN", "program": "dft", "known_error": "These runs use's own PAW data, which differ from the ground state's."}, "notes": ["The gradients are for atoms at rest. Vzz is the tensor's principal value of largest size. A coupling is the size of eQVzz/h, for the isotope's tabulated quadrupole moment Q (Stone, IAEA, INDC(NDS)-0833, 2021). A site's number counts its element's sites in the structure's order.", "Spin–orbit coupling is left out, which can move the gradients at and beside Au. In our tests it moved some heavy elements' by next to nothing, and Bi's in Bi₂Se₃ by over half."], "caution": "Some of these results are doubtful; see the notes after them.", "values": {"sites": {"Ca": {"Vzz_1e21_V_per_m2": 1.41, "asymmetry": 0.13, "isotope": "43Ca", "quadrupole_coupling_size_MHz": 1.39, "highest_NQR_line_MHz": 0.297}, "Ag1": {"Vzz_1e21_V_per_m2": -3.07, "asymmetry": 0.94}, "Ag2": {"Vzz_1e21_V_per_m2": 1.74, "asymmetry": 0.36}, "Ag3": {"Vzz_1e21_V_per_m2": 6.68, "asymmetry": 0.31}, "Au1": {"Vzz_1e21_V_per_m2": 13.4, "asymmetry": 0.14, "Vzz_axis": "at 87° to its shortest bond (to Ag)", "isotope": "197Au", "quadrupole_coupling_size_MHz": 177, "highest_NQR_line_MHz": 88.9}, "Au2": {"Vzz_1e21_V_per_m2": 18.4, "asymmetry": 0.64, "Vzz_axis": "along b", "isotope": "197Au", "quadrupole_coupling_size_MHz": 243, "highest_NQR_line_MHz": 129}}}, "structure": {"cell": {"a": 13.978, "b": 4.485, "c": 9.037, "beta": 122.14}, "sites": [["Ca", "4i", 0.1346, 0, 0.0096], ["Ag", "4i", 0.0584, 0, 0.3862], ["Ag", "4i", 0.2837, 0, 0.4463], ["Ag", "4i", 0.4221, 0, 0.3071], ["Au", "4i", 0.2111, 0, 0.7499], ["Au", "4i", 0.4339, 0, 0.8187]], "relaxed_in": "r²SCAN", "starting_structure": "a calculated one from the Alexandria database"}, "ground_state": {"method": "r²SCAN", "program": "dft", "energy_above_hull_meV_per_atom": 61, "magnetic_order": "none"}, "notes_on_the_results": {"notes": ["By Löwdin's projections in the DFT code, Au1's d orbitals hold 9.76 electrons, and dxy + dx²−y² − (dxz + dyz)/2 − dz² is −0.01, with z along the axis of Vzz; Au2's d orbitals hold 9.75 electrons, and dxy + dx²−y² − (dxz + dyz)/2 − dz² is −0.01, with z along the axis of Vzz. These counts move charge from anions to cations, so they compare only between sites with like neighbours, and to about 0.03 electron. A positive imbalance makes Vzz more positive, but uneven p orbitals, which aren't counted, often outweigh it.", "The gradient at Au1 and Au2 is less sure than the known error says. Those of linear gold(I) were 11 to 38% too small, and those of square-planar gold(III) up to 1.9 mm/s off, most of all where the measured one is near zero.", "At Ca, Ag1, Ag2 and Ag3, a coarser mesh of k-points may change the gradient by up to a quarter, or by 0.04 × 10²¹ V/m² where it is small.", "Where the asymmetry is near 1, Vzz's sign and axis say little."]}, "run_times": {"this_property": ["r²SCAN single point with electric field gradients (12 atoms, 756 k-points): 24 s on 16 vCPUs (AMD EPYC).", "r²SCAN single point with electric field gradients on a coarser k-mesh as a check (12 atoms, 432 k-points): 97 s on 4 vCPUs (Intel Xeon).", "r²SCAN single point (12 atoms, 400 k-points): 48 s on 16 vCPUs (Intel Xeon).", "Together these used 26 vCPU-minutes."]}}